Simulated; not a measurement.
{"material": "LaCoGe3", "space_group": "I4mm (107)", "method": "Plane-wave PAW DFT in our DFT code, on a perfect, fully ordered crystal, which may really be disordered, or stable only at another pressure or temperature. The main method, r²SCAN, relaxed it at 0 K within its space group, and searched its primitive cell for a lower electronic or magnetic state. Its Fermi surface is in r²SCAN, PBEsol, LAK (the meta-GGA of Lebeda, Aschebrock and Kümmel), HSE06 and r²SCAN with spin–orbit coupling, all from that structure and any moments, with no further search. Spin–orbit coupling is left out unless it's named. The interpolated bands were cut into sheets at a row of energies, for a thermal mean at 295 K, and Chambers's formula was summed over the electrons' semiclassical orbits on them, without magnetic breakdown. Except in any section on phonons, the scattering isn't calculated. Every state is assumed to have either the same mean free path λ or the same relaxation time, whose size then cancels from the weak-field Hall coefficient.", "definitions": "The Hall tensor R is that of E = (R B) × J, and is negative for electrons. Its mean is a third of its trace. The Hall density is 1/|eR|, from that mean, and counts the carriers only for a single round pocket. ρλ is the resistivity times an equal path, and its mean is that of the mean conductivity. The Hall mobility is the size of the mean R over the mean resistivity, so in an anisotropic metal it mixes directions. It's left out where the anisotropy is extreme, or puts it above the mobility for every choice of axes. The ballistic conductance is per area of the named plane. x lies along a, y in the plane of a and b, and z at right angles to both.", "tests": "Our tests, as shares of a Hall tensor's largest component (or of 0.5e-10 m³/C, if that is more), for assumed scattering: in the main method, finer meshes and sheets moved about 4,000 metals' tensors at 0 K by a median 0.3%, about one in 100 by over 10%, and the worst by 56%. Our own sum over the triangles stands in for the orbits where the usual sheets failed, where ρλ differs over tenfold between directions, or where the tensors at 0 and 295 K lie very far apart. In PBEsol, VASP with BoltzTraP2 repeated 131 cells of up to 8 atoms within a median 2.5% for equal paths and 5% for equal times, though a tenth were over about 20% off, and the worst 73%. The finer settings moved the mean transverse magnetoresistance at 100 T nm by a median 0.3% of itself and up to 20%, where it's over 0.001%. HSE06's k-mesh is twice as coarse as the others', and neither it nor the phonons' meshes were tested.", "lab_check": "Our Hall coefficients missed their lab check, which was fixed beforehand for equal paths. In 15 nonmagnetic compounds at room temperature, two of them silicides and none an aluminide, the main method's differed from the measured ones by a median 59%, with one sign wrong, and 5 of 14 elements' signs were wrong too. For equal times the compounds' differed by 57%, with no sign wrong. With the phonons' own scattering they differed by 39%, with no sign wrong, in the 14 that gave a value. Most of the measurements are of films or were read off figures, and three doubtful ones were left out. Other studies of three of our worst misses, which we looked for only afterwards, differ from those used by up to tenfold and lie nearer to ours, so these figures may overstate our errors up to twofold.", "series": ["Crystals in I4mm with 1+2 Ge, 1 La and 1 X in the primitive cell: Hall coefficients"], "doubts": ["Some of these results are doubtful; see the notes after them."], "with_the_phonons'_scattering": "Its phonons weren't calculated, so its stability is unchecked too.", "Hall_coefficient_at_295_K_for_assumed_scattering_1e-10_m3_C": {"r²SCAN": {"equal_mean_free_paths": {"field along a": 0.561, "field along c": 1.71, "mean": 0.945}, "equal_relaxation_times": {"field along a": 2.46, "field along c": 2.74, "mean": 2.55}}, "PBEsol": {"equal_mean_free_paths": {"field along a": 0.879, "field along c": 2.15, "mean": 1.3}, "equal_relaxation_times": {"field along a": 2.88, "field along c": 3.56, "mean": 3.1}}, "LAK": {"equal_mean_free_paths": {"field along a": 0.419, "field along c": 1.04, "mean": 0.626}, "equal_relaxation_times": {"field along a": 1.67, "field along c": 1.65, "mean": 1.67}}, "HSE06": {"equal_mean_free_paths": {"field along a": 0.246, "field along c": 0.777, "mean": 0.423}, "equal_relaxation_times": {"field along a": 0.648, "field along c": 0.859, "mean": 0.718}}, "r²SCAN with spin–orbit coupling": {"equal_mean_free_paths": {"field along a": 0.521, "field along c": 1.87, "mean": 0.971}, "equal_relaxation_times": {"field along a": 2.3, "field along c": 2.47, "mean": 2.35}}}, "its_mean_for_equal_paths": {"sign": "All 5 methods with a value have it positive, though they share that assumption.", "range_across_methods_1e-10_m3_C": 0.877, "as_percent_of_their_mean_size": 100.0}, "from_that_mean": {"r²SCAN": {"sign": "as of holes", "Hall_density_1e22_per_cm3": 6.61, "Hall_density_per_atom": 1.23, "Hall_mobility_for_each_nm_of_path_cm2_V_s": 0.452}, "PBEsol": {"sign": "as of holes", "Hall_density_1e22_per_cm3": 4.79, "Hall_density_per_atom": 0.889, "Hall_mobility_for_each_nm_of_path_cm2_V_s": 0.635}, "LAK": {"sign": "as of holes", "Hall_density_1e22_per_cm3": 9.97, "Hall_density_per_atom": 1.85, "Hall_mobility_for_each_nm_of_path_cm2_V_s": 0.302}, "HSE06": {"sign": "as of holes", "Hall_density_1e22_per_cm3": 14.7, "Hall_density_per_atom": 2.74, "Hall_mobility_for_each_nm_of_path_cm2_V_s": 0.205}, "r²SCAN with spin–orbit coupling": {"sign": "as of holes", "Hall_density_1e22_per_cm3": 6.42, "Hall_density_per_atom": 1.19, "Hall_mobility_for_each_nm_of_path_cm2_V_s": 0.463}}, "by_band_in_r²SCAN_for_equal_paths": {"about": "The bands near the Fermi level, upwards in energy, but for those with next to no part. Two that a screw axis sticks together on a face of the zone count as one.", "bands": [{"percent_of_the_conductivity": 11.1, "part_of_the_mean_Hall_coefficient_1e-10_m3_C": 1.45}, {"percent_of_the_conductivity": 38.0, "part_of_the_mean_Hall_coefficient_1e-10_m3_C": 2.77}, {"percent_of_the_conductivity": 50.9, "part_of_the_mean_Hall_coefficient_1e-10_m3_C": -3.27}]}, "magnetoresistance": {"about": "The rise of the resistivity in a field, in % and to no finer than 0.001, for equal paths. It depends only on the field times the path. A mean is over fields and currents along x, y and z. These values have no lab check.", "transverse_mean": {"r²SCAN": {"100 T nm": 0.78, "1000 T nm": 30.0}, "PBEsol": {"100 T nm": 1.1, "1000 T nm": 34.0}, "LAK": {"100 T nm": 0.66, "1000 T nm": 29.0}, "HSE06": {"100 T nm": 0.69, "1000 T nm": 31.0}, "r²SCAN with spin–orbit coupling": {"100 T nm": 0.78, "1000 T nm": 30.0}}, "longitudinal_mean": {"r²SCAN": {"100 T nm": 0.31, "1000 T nm": 9.9}, "PBEsol": {"100 T nm": 0.45, "1000 T nm": 12.0}, "LAK": {"100 T nm": 0.23, "1000 T nm": 8.5}, "HSE06": {"100 T nm": 0.24, "1000 T nm": 8.4}, "r²SCAN with spin–orbit coupling": {"100 T nm": 0.31, "1000 T nm": 9.9}}, "in_r²SCAN_at_100_T_nm": {"field along x": {"current along x": 0.42, "current along y": 1.0, "current along z": 0.67}, "field along y": {"current along x": 1.0, "current along y": 0.42, "current along z": 0.67}, "field along z": {"current along x": 0.62, "current along y": 0.62, "current along z": 0.091}}}, "Fermi_surface": {"r²SCAN": {"rho_lambda_1e-16_ohm_m2": {"along a": 23.0, "along c": 17.6, "mean": 20.9}, "mean_speed_1e5_m_s": 5.24, "ballistic_conductance_1e15_S_m2": {"(001)": 0.375, "(100)": 0.332, "(110)": 0.33, "(101)": 0.355, "(111)": 0.341}}, "PBEsol": {"rho_lambda_1e-16_ohm_m2": {"along a": 21.9, "along c": 18.3, "mean": 20.5}, "mean_speed_1e5_m_s": 4.82, "ballistic_conductance_1e15_S_m2": {"(001)": 0.372, "(100)": 0.346, "(110)": 0.343, "(101)": 0.364, "(111)": 0.353}}, "LAK": {"rho_lambda_1e-16_ohm_m2": {"along a": 22.8, "along c": 17.6, "mean": 20.7}, "mean_speed_1e5_m_s": 5.42, "ballistic_conductance_1e15_S_m2": {"(001)": 0.374, "(100)": 0.333, "(110)": 0.336, "(101)": 0.357, "(111)": 0.345}}, "HSE06": {"rho_lambda_1e-16_ohm_m2": {"along a": 22.0, "along c": 18.3, "mean": 20.6}, "mean_speed_1e5_m_s": 6.69, "ballistic_conductance_1e15_S_m2": {"(001)": 0.374, "(100)": 0.339, "(110)": 0.351, "(101)": 0.358, "(111)": 0.355}}, "r²SCAN with spin–orbit coupling": {"rho_lambda_1e-16_ohm_m2": {"along a": 23.1, "along c": 17.7, "mean": 21.0}, "mean_speed_1e5_m_s": 5.21, "ballistic_conductance_1e15_S_m2": {"(001)": 0.374, "(100)": 0.331, "(110)": 0.328, "(101)": 0.353, "(111)": 0.34}}}, "at_0_K": {"Hall_coefficient_1e-10_m3_C": {"r²SCAN": {"equal_mean_free_paths": {"field along a": 0.434, "field along c": 1.9, "mean": 0.923}, "equal_relaxation_times": {"field along a": 2.43, "field along c": 2.67, "mean": 2.51}}}, "largest_change_of_a_component_with_finer_meshes_and_sheets_in_r²SCAN": {"equal_mean_free_paths": {"1e-10_m3_C": 0.003, "percent_of_the_largest_component": 0.2}, "equal_relaxation_times": {"1e-10_m3_C": 0.002, "percent_of_the_largest_component": 0.1}}}, "copper_calculated_likewise": {"Hall_coefficient_at_295_K_1e-10_m3_C": {"with_the_phonons'_scattering": {"r²SCAN": -0.399, "PBEsol": -0.389, "RPBE": -0.477}, "equal_mean_free_paths": {"r²SCAN": -0.357, "PBEsol": -0.358, "LAK": -0.35, "HSE06": -0.375}, "equal_relaxation_times": {"r²SCAN": -0.452, "PBEsol": -0.453, "LAK": -0.444, "HSE06": -0.472}}, "transverse_magnetoresistance_at_100_T_nm_percent": {"r²SCAN": 0.027, "PBEsol": 0.027, "LAK": 0.027, "HSE06": 0.028}}, "structure_in_r²SCAN": {"conventional_cell": {"lengths_A": [4.3422, 4.3422, 9.8469], "angles_deg": [90.0, 90.0, 90.0]}, "primitive_vectors_A": [[-2.1711, 2.1711, 4.9234], [2.1711, -2.1711, 4.9234], [2.1711, 2.1711, -4.9234]], "fractional_sites": [["La", 0.9998, 0.9998, 0.0], ["Co", 0.3341, 0.3341, 0.0], ["Ge", 0.5671, 0.5671, 0.0], ["Ge", 0.7414, 0.2414, 0.5], ["Ge", 0.2414, 0.7414, 0.5]]}, "notes_on_the_results": {"doubts": ["In HSE06 the program warned of a possible lower state, with a gap or unpaired spins, though true metals can get that warning too. None was searched for.", "In r²SCAN its bands' parts of the mean Hall coefficient for equal paths nearly cancel, so unequal scattering could change even its sign."]}, "run_times": ["r²SCAN relaxation of the crystal, with a search for lower electronic states, in our DFT code (5 atoms): 872 s on 32 vCPUs (Intel Xeon).", "r²SCAN Fermi sheets at 295 K, with their orbits in a magnetic field, in our DFT code (5 atoms): 78 s on 16 vCPUs (Intel Xeon).", "r²SCAN Fermi sheets at 0 K, with their orbits in a magnetic field, in our DFT code, 2 runs (5 atoms): 25 to 96 s each on 16 vCPUs (AMD EPYC, Intel Xeon).", "PBEsol Fermi sheets at 295 K, with their orbits in a magnetic field, in our DFT code (5 atoms): 61 s on 16 vCPUs (AMD EPYC).", "LAK Fermi sheets at 295 K, with their orbits in a magnetic field, in our DFT code (5 atoms): 107 s on 16 vCPUs (Intel Xeon).", "HSE06 Fermi sheets at 295 K, with their orbits in a magnetic field, in our DFT code (5 atoms): 184 s on 16 vCPUs (Intel Xeon).", "r²SCAN with spin–orbit coupling Fermi sheets at 295 K, with their orbits in a magnetic field, in our DFT code (5 atoms): 233 s on 16 vCPUs (Intel Xeon)."]}